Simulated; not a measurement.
{"title": "SiH₂* → SiH* + H*, bridging the two atoms of one dimer (Si and Si) on Si₀.₅Ge₀.₅(001)-2×1, strained to the lattice of Si (−2.0%)", "sort": "decomposition of an adsorbed fragment", "process": "epitaxy on Si₀.₅Ge₀.₅ from the vapour, or its doping, pretreatment or contamination", "equation": "SiH₂* → SiH* + H*", "surface": "Si₀.₅Ge₀.₅(001)-2×1, strained to the lattice of Si (−2.0%): rows of dimers, eight to a cell. It is clean but for the reacting site. The site is the two atoms of one dimer (Si and Si), which the group bridges. In the equation, * marks a group on the surface.", "series": [{"series": "decomposition of an adsorbed fragment, as the crystal changes (reaction: SiH₂* → SiH* + H*; face: (001)-2×1; cover of the other sites: none; strain: that of growth on Si; bridging the two atoms of one dimer (Si and Si))", "what_changes": "the crystal", "here": "Si₀.₅Ge₀.₅"}, {"series": "decomposition of an adsorbed fragment, as the reaction changes (crystal: Si₀.₅Ge₀.₅; face: (001)-2×1; cover of the other sites: none; strain: that of growth on Si; bridging the two atoms of one dimer (Si and Si))", "what_changes": "the reaction", "here": "SiH₂* → SiH* + H*"}, {"series": "decomposition of an adsorbed fragment, as the site changes (reaction: SiH₂* → SiH* + H*; crystal: Si₀.₅Ge₀.₅; face: (001)-2×1; cover of the other sites: none; strain: that of growth on Si)", "what_changes": "the site", "here": "bridging the two atoms of one dimer (Si and Si)"}], "method": {"slab": "The slab has 7 atomic layers, and was built, before its strain, at the weighted mean of the r²SCAN+rVV10 lattice constants of Si and Ge. Its atoms are in one fixed random arrangement, apart from the site's, and other arrangements would give other values. Its lowest two layers are held, as is the underside's ending of H. The top's reconstruction and cover were chosen, and weren't tested against others. For this record DFT relaxed all but the 64 held atoms of the slab's 147 (Ge₅₅Si₅₈H₃₄), in a periodic cell of 15.37 by 15.37 Å at 90° (2.36 nm²) that is 25 Å high.", "dft": "Plane-wave PAW DFT in our DFT code, with a cutoff of 510 eV (around which the plane waves fade out), the single k-point (0.25, 0.25), Gaussian smearing of 0.02 eV and a dipole correction. Structures were converged on r²SCAN+rVV10's own forces, to 0.03 eV/Å unless a doubt says otherwise, by our optimiser, in which a learned potential only chooses the next point. Each energy is then a single point with a search for lower electronic states, magnetic ones included. The values in HSE06-D3(BJ), rev-vdW-DF2 and RPBE are such single points on r²SCAN+rVV10's structures, and not those methods' own minima or saddles. RPBE has no dispersion term, so can put a state that dispersion binds, as it does a large adsorbed molecule, far too high.", "search": "Paths were searched with the potential PET-MAD (PET-MAD-S 1.6, learned from r²SCAN without spin), with D3(BJ) added. From 4 choices of reacting atoms it relaxed 110 poses with the bonds half made, tried to climb from 7 of them to saddles, and drove the bonds from 10 other starts, and found 14 paths, repeats included. The choices were of these sorts: the group's H moves to a surface Ge atom that is two bonds from its site; the group's H moves to a surface Si atom that is two bonds from its site. 4 of the lowest paths were then tried in DFT. The record gives one that runs downhill from the gas if there is one, and otherwise the lowest, preferring those without side reactions. Each saddle has a negative curvature in DFT, and was followed down on both sides. A lower path, or another reaction altogether, may exist.", "zero_point_terms": "They are harmonic, from the vibrations of 9 atoms at and around the reacting bonds, with all the others held. Each is for r²SCAN+rVV10's own states, and needn't suit a method whose value is between others.", "warnings": "The optimiser's points go through the program's interface for dynamics, which can warn of a trajectory's energy whenever the search jumps to an unrelated structure. A real change of electronic state at a given structure shows against its single point, and is then listed as a doubt."}, "known_errors": ["This sort of step missed our check against measurements. Against a barrier that we estimated from the measured lifetime of SiH₃ on Si(001) and an assumed prefactor, with zero-point terms added and the lowest of our mechanisms, r²SCAN+rVV10 was 0.34 eV too low (36% of its size). On the same structures the error was 0.34 eV (37%) in HSE06-D3(BJ), 0.53 eV (56%) in rev-vdW-DF2, 0.40 eV (43%) in RPBE.", "In 94 random steps of this kind, a second search with two to four times the tries found a path more than 0.1 eV lower, or one with no barrier, in 6, where barriers averaged 1.0 eV. Six slower ones hadn't ended, and neither search can find a mechanism that wasn't among its routes.", "On our structures, mostly of non-metals, VASP's single points repeated 133 of r²SCAN+rVV10's barriers to 0.008 eV on average (1% of their mean size), and 159 reaction energies to 0.012 eV (1%). A finer k-mesh moved such values by under 0.01 eV on average (under 1%), and by 0.17 eV at most.", "Energies are electronic ones, extrapolated to no smearing, with no zero-point, thermal or entropy terms and no spin–orbit coupling. They hold for this slab and coverage, and the slab's size wasn't varied for this case."], "doubts": ["Some of these results are doubtful; see the notes after them."], "reacting_bonds": {"site_and_mechanism": "the group's H moves to a surface Si atom that is two bonds from its site", "bonds_to_form": ["H146–Si15"], "bonds_to_break": ["Si145–H146"]}, "outcome": "One saddle was found on the path.", "values": [{"quantity": "barrier", "definition": "The energy of the saddle less that of the surface before the step.", "eV": {"r²SCAN+rVV10": 1.05, "HSE06-D3(BJ)": 1.16, "rev-vdW-DF2": 0.98, "RPBE": 1.01}, "agreement": "The slab's 3 methods with dispersion span 0.18 eV, or 17% of r²SCAN+rVV10's value.", "zero_point_term_to_add_eV": {"r²SCAN+rVV10": -0.1}}, {"quantity": "reverse barrier", "definition": "The energy of the saddle less that of the path's end.", "eV": {"r²SCAN+rVV10": 0.97, "HSE06-D3(BJ)": 0.99, "rev-vdW-DF2": 0.82, "RPBE": 0.8}, "agreement": "The slab's 3 methods with dispersion span 0.17 eV, or 18% of r²SCAN+rVV10's value.", "zero_point_term_to_add_eV": {"r²SCAN+rVV10": -0.08}}, {"quantity": "reaction energy", "definition": "The energy of the path's end less that of the surface before the step. It's negative where the step releases energy. The product is the minimum in which this path ends, and may not be the lowest.", "eV": {"r²SCAN+rVV10": 0.08, "HSE06-D3(BJ)": 0.17, "rev-vdW-DF2": 0.16, "RPBE": 0.21}, "agreement": "The slab's 3 methods with dispersion agree on the sign, and span 0.09 eV. RPBE, without dispersion, has the same sign as r²SCAN+rVV10.", "zero_point_term_to_add_eV": {"r²SCAN+rVV10": -0.02}}], "rate_constants": {"about": "log₁₀ of rates in s⁻¹ over one saddle at one site, by harmonic transition-state theory. Each takes its method's energies, and r²SCAN+rVV10's quantum vibrations of the atoms that the zero-point terms cover, with those under 50 cm⁻¹ raised to that. The spread is that of the methods with dispersion. It isn't the whole error, since tunnelling, other paths, anharmonic motion and the other atoms' entropy are left out. None is given where a barrier is too low for the theory, or from a molecule that the method binds by under 3kT. They haven't been checked against measurements, and aren't rates of growth or etching.", "tables": [{"of": "From the surface before the step over the saddle.", "rates": [{"celsius": 400, "log10_per_second": {"r²SCAN+rVV10": 5.6, "HSE06-D3(BJ)": 4.7, "rev-vdW-DF2": 6.1, "RPBE": 5.9}, "spread_in_decades": 1.4}, {"celsius": 600, "log10_per_second": {"r²SCAN+rVV10": 7.3, "HSE06-D3(BJ)": 6.6, "rev-vdW-DF2": 7.7, "RPBE": 7.5}, "spread_in_decades": 1.1}, {"celsius": 800, "log10_per_second": {"r²SCAN+rVV10": 8.3, "HSE06-D3(BJ)": 7.8, "rev-vdW-DF2": 8.7, "RPBE": 8.5}, "spread_in_decades": 0.9}, {"celsius": 1000, "log10_per_second": {"r²SCAN+rVV10": 9.1, "HSE06-D3(BJ)": 8.6, "rev-vdW-DF2": 9.4, "RPBE": 9.2}, "spread_in_decades": 0.8}]}, {"of": "Backwards from the path's end over the saddle.", "rates": [{"celsius": 400, "log10_per_second": {"r²SCAN+rVV10": 6.0, "HSE06-D3(BJ)": 5.9, "rev-vdW-DF2": 7.1, "RPBE": 7.3}, "spread_in_decades": 1.2}, {"celsius": 600, "log10_per_second": {"r²SCAN+rVV10": 7.6, "HSE06-D3(BJ)": 7.5, "rev-vdW-DF2": 8.5, "RPBE": 8.6}, "spread_in_decades": 1.0}, {"celsius": 800, "log10_per_second": {"r²SCAN+rVV10": 8.6, "HSE06-D3(BJ)": 8.5, "rev-vdW-DF2": 9.3, "RPBE": 9.4}, "spread_in_decades": 0.8}, {"celsius": 1000, "log10_per_second": {"r²SCAN+rVV10": 9.3, "HSE06-D3(BJ)": 9.2, "rev-vdW-DF2": 9.9, "RPBE": 10.0}, "spread_in_decades": 0.7}]}]}, "notes": ["A separate search over sites and conformers found no product of this equation alone that lies more than 0.05 eV below this path's.", "Some of this surface's bare mixed dimers have Si up, as a row's tilts were started alternating. ", "HSE06-D3(BJ)'s values are less sure, since the program warned of the surface before the step, the saddle and the path's end (dispersion reference change)."], "states": {"about": "All of these are r²SCAN+rVV10's, unless a key names another method. An atom's number is its place in the cell, and a bonded neighbour is any atom within about 1.3 times the sum of the covalent radii, which at a saddle can be a mere contact. Energies count from the surface before the step, with any arriving gas far away. An imaginary wavenumber is from DFT's curvature along a direction that the optimiser's model gave, so its size is a lower limit. Stiff vibrations are the harmonic ones above 1300 cm⁻¹, of the atoms around the reacting bonds alone. Bader's charges are left out where their basins were doubtful, and on a slab with covalent bonds between like atoms, where their signs can mislead. Löwdin's are on another scale, and are too positive by the electrons that their orbitals miss, as their mean shows. Atoms' moments are Hirshfeld's. A slab's gap and edges are those of the whole thin slab at its k-points, surface states and underside included, so they aren't the material's own. Those points omit Γ, so they can overstate even the slab's gap, and serve only to compare states. The dipole is the whole cell's, and is positive where its positive end is on top.", "in_order": [{"state": "the surface before the step", "is": "a minimum", "energy_eV": 0.0, "lengths_Å": {"H146–Si15": 3.77, "Si145–H146": 1.48}, "stiff_vibrations_per_cm": [2194, 2222], "bonded_neighbours_Å": {"Si15": "Si31 2.38, Si27 2.38, Ge16 2.39", "Si145": "H146 1.48, H147 1.48, Si12 2.31, Si11 2.33", "H146": "Si145 1.48"}, "loewdin_charges_e": {"Si15": -0.11, "Si145": 0.34, "H146": -0.04, "mean of all atoms": 0.04}, "gap_eV": {"r²SCAN+rVV10": 0.81, "HSE06-D3(BJ)": 1.19}, "band_edges_from_the_vacuum_eV": {"r²SCAN+rVV10": {"highest_filled": -5.16, "lowest_empty": -4.35}, "HSE06-D3(BJ)": {"highest_filled": -5.31, "lowest_empty": -4.12}}, "dipole_e_Å": -0.08}, {"state": "the path's start", "is": "a minimum", "energy_eV": 0.0, "lengths_Å": {"H146–Si15": 3.77, "Si145–H146": 1.48}}, {"state": "the saddle", "is": "a saddle", "energy_eV": 1.05, "lengths_Å": {"H146–Si15": 1.66, "Si145–H146": 2.05}, "angles_deg": {"Si145–H146–Si15": 134}, "imaginary_wavenumber_per_cm": 801, "stiff_vibrations_per_cm": [2116], "bonded_neighbours_Å": {"Si15": "H146 1.66, Si27 2.36, Si31 2.39, Ge16 2.42", "Si145": "H147 1.50, Si11 2.30, Si12 2.32", "H146": "Si15 1.66"}, "loewdin_charges_e": {"Si15": 0.04, "Si145": 0.11, "H146": -0.01, "mean of all atoms": 0.04}, "gap_eV": {"r²SCAN+rVV10": 0.47, "HSE06-D3(BJ)": 0.78}, "dipole_e_Å": -0.15}, {"state": "the path's end", "is": "a minimum", "energy_eV": 0.08, "lengths_Å": {"H146–Si15": 1.49, "Si145–H146": 4.18}, "stiff_vibrations_per_cm": [2032, 2172], "bonded_neighbours_Å": {"Si15": "H146 1.49, Si31 2.34, Si27 2.34, Ge16 2.44", "Si145": "H147 1.52, Si12 2.31, Si11 2.33", "H146": "Si15 1.49"}, "loewdin_charges_e": {"Si15": 0.19, "Si145": 0.04, "H146": -0.04, "mean of all atoms": 0.04}, "moments_muB": {"cell": 0.0, "Ge16": -0.51, "Si145": 0.3, "Si11": 0.17, "Si12": 0.16}, "gap_eV": {"r²SCAN+rVV10": 0.63, "HSE06-D3(BJ)": 0.93}, "dipole_e_Å": -0.21}]}, "structures": {"about": "Positions in Å of the reacting groups and the atoms that hold them, with the vacuum along +z. The slab is periodic in its plane, so two bonded atoms may be printed a cell apart. The minima and saddles are r²SCAN+rVV10's.", "the path's start": "Si11 8.35 7.75 15.21; Si12 10.77 7.75 15.24; Si15 8.21 11.55 15.59; Ge16 10.50 11.62 14.89; Si27 7.85 9.74 14.08; Si31 7.83 13.32 14.05; Si145 9.54 7.80 17.20; H146 9.58 9.02 18.04; H147 9.58 6.56 18.02", "the saddle": "Si11 8.32 7.75 15.27; Si12 10.75 7.85 15.40; Si15 8.39 11.42 15.42; Ge16 10.72 11.60 14.81; Si27 7.85 9.63 13.98; Si31 7.77 13.33 14.12; Si145 9.38 8.62 17.12; H146 8.66 10.52 16.78; H147 9.36 7.83 18.39", "the path's end": "Si11 8.35 7.74 15.27; Si12 10.89 7.75 15.28; Si15 8.43 11.54 15.28; Ge16 10.87 11.58 15.29; Si27 7.83 9.65 14.04; Si31 7.82 13.40 14.00; Si145 9.62 7.83 17.21; H146 7.84 11.57 16.65; H147 9.62 6.33 17.45"}, "notes_on_the_results": {"doubts": ["A lower electronic state turned up at the path's end, and was relaxed there. The path itself was followed in a higher one."]}, "run_times": ["relaxations with the learned potential PET-MAD and D3(BJ) (147 atoms): 54 s on 8 vCPUs (AMD EPYC).", "r²SCAN+rVV10 relaxation in our DFT code, with the learned potential PET-MAD choosing the steps, 17 runs (147 to 149 atoms): 66 to 404 s each on 16 vCPUs (AMD EPYC, Intel Xeon).", "r²SCAN+rVV10 single point in our DFT code, with a search for lower electronic states, 18 runs (147 atoms): 206 to 457 s each on 16 vCPUs (AMD EPYC, Intel Xeon).", "search for the step's paths with the learned potential PET-MAD and D3(BJ) (147 atoms): 1,230 s on 16 vCPUs (AMD EPYC).", "r²SCAN+rVV10 search for saddles and their ends in our DFT code, with the learned potential PET-MAD choosing the steps (147 atoms): 1,221 s on 16 vCPUs (AMD EPYC).", "rev-vdW-DF2 single point in our DFT code, with a search for lower electronic states (147 atoms): 307 s on 16 vCPUs (AMD EPYC).", "RPBE single point in our DFT code, with a search for lower electronic states (147 atoms): 95 s on 16 vCPUs (AMD EPYC).", "HSE06-D3(BJ) single point in our DFT code, with a search for lower electronic states (147 atoms): 29 s on one H100.", "rev-vdW-DF2 single points on 2 structures in our DFT code, with a search for lower electronic states (147 atoms): 551 s on 16 vCPUs (Intel Xeon).", "RPBE single points on 2 structures in our DFT code, with a search for lower electronic states (147 atoms): 285 s on 16 vCPUs (AMD EPYC).", "HSE06-D3(BJ) single points on 2 structures in our DFT code, with a search for lower electronic states (147 atoms): 61 s on one H100.", "r²SCAN+rVV10 force constants by finite differences in our DFT code, 3 runs (147 atoms): 918 to 3,631 s each on 16 vCPUs (AMD EPYC, Intel Xeon).", "search for the lowest product with the learned potential PET-MAD and D3(BJ) (147 atoms): 373 s on 16 vCPUs (AMD EPYC)."]}